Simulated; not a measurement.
{"formula": "LuRh2", "space_group": "Fd-3m", "property": "relaxed structure and ground state", "method": {"name": "OFR2", "program": "VASP 6.6.1", "in_general": "The crystal is relaxed with density functional theory in VASP, a plane-wave PAW code, using OFR2, a meta-GGA functional that takes the density's Laplacian in place of the orbitals' kinetic energy, with spin. DFT starts from a learned potential's guess (PET-MAD or PET-OMat) where that lies near the starting structure, and from the starting structure too where the guess goes far. A few collinear magnetic orders are tried wherever a moment survives, and the relaxation keeps the starting symmetry unless such an order lowers it. All this is at 0 K, for perfectly ordered crystals, without zero-point energy, spin–orbit coupling, a Hubbard U or long-range dispersion forces. VASP gives the energies, forces and stresses, and our own optimiser moves the atoms and the cell, with the stress corrected for the finite cutoff. In our tests 14 of 17 magnets with up to four atoms gave a result, for 4 to 38 core-hours each, and most larger ones hadn't after three hours on 16 CPUs. Its stress missed its energy's slope by enough to move the volumes of elemental H, Mn and Fe by 4 to 5%, and its forces on Zr were noisy by up to 0.08 eV/Å. Two elements that it doesn't take here converged in it to energies that seem too low by over 0.1 eV per atom, and a compound could do the same.", "caveats": ["In our tests this functional took one or more elements, which it isn't run on, to energies that seem too low by over 0.1 eV per atom. A compound could do the same."]}, "values": {"volume_Å3_per_atom": 16.76, "density_g_per_cm3": 12.58, "formation_energy_eV_per_atom": -0.739, "band_gap_eV": 0.0, "magnetic_order": "none"}, "structure": {"origin_choice": 2, "cell": {"a": 7.382}, "sites": [["Lu", "8a", 0.125, 0.125, 0.125], ["Rh", "16d", 0.5, 0.5, 0.5]], "relaxed_in": "OFR2", "starting_structure": "a measured one from the Crystallography Open Database", "before_relaxation": {"space_group": "Fd-3m", "origin_choice": 2, "cell": {"a": 7.416}, "sites": [["Lu", "8a", 0.125, 0.125, 0.125], ["Rh", "16d", 0.5, 0.5, 0.5]]}}, "measured": ["Measured at an unlisted temperature: a = 7.416 Å (Transactions of the Metallurgical Society of AIME 236, 1509, 1966; COD 1537888). The relaxed volume is 1.4% smaller."], "notes_on_the_results": {"notes": ["Relaxed LuRh₂: space group Fd-3m, 6 atoms in the primitive cell, 16.76 Å³ per atom, 12.58 g/cm³", "Neighbours: Lu has 12 Rh at 3.06 Å and 4 Lu at 3.20 Å. Rh has 6 Rh at 2.61 Å and 6 Lu at 3.06 Å [icosahedron].", "Formation energy: −0.739 eV per atom, from hcp Lu (space group P6_3/mmc) and fcc Rh (space group Fm-3m).", "Magnetism: no moments. No lower state came from starting with parallel spins.", "Band gap (OFR2): none, so it is a metal. The density of states at the Fermi level, averaged over about 0.1 eV, is 0.53 per eV per atom."]}, "run_times": {"this_calculation": ["VASP, OFR2 single point, 4 runs (6 atoms): from 97 s (6×6×6 k-mesh, light settings) to 3.0 min (8×8×8 k-mesh) on 4 vCPUs, summing to 9.8 min.", "The learned potential PET-OMat, finite-difference Hessian to precondition DFT's relaxation (6 atoms): 13 s on 4 vCPUs (Intel Xeon).", "VASP, OFR2 relaxation (6 atoms, 6×6×6 k-mesh, 9 steps): 6.8 min on 16 vCPUs (Intel Xeon).", "VASP, OFR2 single point with band energies (6 atoms, 432 k-points, bands at 51 k-points): 2.8 min on 16 vCPUs (AMD EPYC).", "Together these used 3.2 vCPU-hours."]}}